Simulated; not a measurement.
{"formula": "BaGa2I4", "space_group": "C2/m", "property": "band gap", "method": {"name": "HSE06, without phonons or spin–orbit coupling, but for the values that name the coupling", "program": "dft", "known_error": "In our tests on 31 oxides and halides of Zn, Cd, Ga, In, Ge, Sn or Sb, HSE06's gap was nearly always narrower than the measured one, by 0.55 eV on average."}, "notes": ["HSE06's band edges were sought on its k-mesh, at points where the ground state's bands lie at or near their edges, and where its own levels pointed to a narrower gap. So a place that symmetry doesn't fix is usually taken from those bands, and is only rough.", "The change that spin–orbit coupling makes to the gap is from HSE06 made self-consistent with it.", "Coordinates of k are in the reciprocal axes of the conventional cell."], "structure": {"cell": {"a": 17.316, "b": 4.906, "c": 7.741, "beta": 115.2}, "sites": [["Ba", "2a", 0, 0, 0], ["Ga", "4i", 0.2671, 0, 0.2918], ["I", "4i", 0.1245, 0, 0.4843], ["I", "4i", 0.3667, 0, 0.0232]], "relaxed_in": "r²SCAN+rVV10", "starting_structure": "a calculated one from the Alexandria database"}, "values": {"band_gap_eV": 2.93, "gap_type": "indirect", "valence_top_at": "near k = (0, 0.5, 0)", "conduction_bottom_at": "zone-boundary point k = (1, 0, 0)", "least_direct_gap_eV": 2.98, "least_direct_gap_at": "zone-boundary point k = (1, 0, 0)", "band_gap_with_spin_orbit_eV": 2.86, "gap_type_with_spin_orbit": "indirect, but nearly direct", "least_direct_gap_with_spin_orbit_eV": 2.88}, "ground_state": {"method": "r²SCAN+rVV10", "program": "dft", "energy_above_hull_meV_per_atom": 140, "band_gap_eV": 2.52, "band_gap_with_spin_orbit_eV": 2.46, "magnetic_order": "none"}, "run_times": {"this_property": ["HSE06 single point with band energies, 2 runs (7 atoms): 10 s (16 k-points, bands at 1 k-point) and 35 s (36 k-points, bands at 5 k-points) on 16 vCPUs (Intel Xeon).", "HSE06+SOC single point with band energies (7 atoms, 16 k-points, bands at 1 k-point): 97 s on 16 vCPUs (Intel Xeon).", "Together these used 38 vCPU-minutes."]}}